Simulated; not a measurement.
{"formula": "MgRhCuAu", "space_group": "Pmmm", "property": "surface energy and work function", "of": {"face": "(0 0 1)", "terminations": ["CuAu, with MgRh at 2.04 Å beneath it as cut", "MgRh, with CuAu at 2.04 Å beneath it as cut"]}, "method": {"name": "r²SCAN on a slab", "program": "dft", "known_error": "In our r²SCAN tests, work functions were 0.2 eV too low on average and up to 0.7 (37 faces of 16 crystals), and five elements' mean surface energies within 21% of measurement; compounds' are untested."}, "notes": ["The surface stress is rough: in our test on one face of a metal, it went from 0.8 to 1.9 N/m with the mesh and the thickness.", "The cut breaks 14.0 Mg–Au (2.72 Å), 14.0 Mg–Cu (2.84 Å), 14.0 Rh–Au (2.84 Å) and 14.0 Rh–Cu (2.72 Å) bonds per nm², for the two new faces together.", "The slab's two sides differ, so its energy and stress are their means, and any pair of numbers is in the order of the terminations.", "The slab is bare and stoichiometric. A learned potential (PET-OMat) chose its cut and starting positions, from which r²SCAN relaxed it, with its middle held. A reconstruction may have been missed, and no other thickness was tried.", "The values leave out spin–orbit coupling."], "structure": {"cell": {"a": 3.619, "b": 3.957, "c": 4.072}, "sites": [["Mg", "1a", 0, 0, 0], ["Rh", "1f", 0.5, 0.5, 0], ["Cu", "1g", 0, 0.5, 0.5], ["Au", "1d", 0.5, 0, 0.5]], "relaxed_in": "r²SCAN", "starting_structure": "a calculated one from the Alexandria database", "slab": {"atoms": 16, "thickness_A": 16.3, "surface_cell": {"a": 3.62, "b": 3.96, "gamma": 90.0}}}, "values": {"mean_surface_energy_J_per_m2": 1.56, "work_function_eV": [4.53, 4.46], "mean_tensile_surface_stress_averaged_over_directions_N_per_m": 1.6, "outer_atoms_move_out_from_slab_middle_A": [{"Cu": -0.12, "Au": -0.01}, {"Mg": 0.24, "Rh": -0.17}]}, "ground_state": {"method": "r²SCAN", "program": "dft", "energy_above_hull_meV_per_atom": 15, "magnetic_order": "none"}, "run_times": {"this_property": ["The learned potential PET-OMat, first guess at the structure, which DFT may not use (4 atoms): 10 s on 4 vCPUs (AMD EPYC).", "The learned potential PET-OMat, screening and relaxations of candidate slabs, 3 runs (at most 112 atoms): from 25 s (1 face) to 75 s (12 faces) on 16 vCPUs, summing to 2.1 min.", "r²SCAN relaxation in a fixed cell, 3 runs (cell with vacuum, 4 steps): from 20 s (16 atoms, 90 k-points) to 43 s (28 atoms, 49 k-points) on 16 vCPUs (AMD EPYC), summing to 86 s.", "r²SCAN single point, 3 runs (cell with vacuum): from 29 s (16 atoms, 210 k-points) to 80 s (28 atoms, 110 k-points) on 16 vCPUs (AMD EPYC), summing to 2.4 min.", "r²SCAN single point, 3 runs (4 atoms): from 22 s (3,360 k-points) to 58 s (3,300 k-points) on 4 vCPUs (AMD EPYC), summing to 1.7 min.", "Together these used 1.7 vCPU-hours.", "These runs were for 3 cuts of its faces together."]}}